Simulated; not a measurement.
{"step": "H in the O vacancy → the vacancy + H on a nearby anion, in a cell of charge +1", "site": "a vacancy of O", "place": "1.4 Å into the amorphous SiO₂ from interface 1, the metal face, (0001), of Al₀.₂₅Ga₀.₇₅N under SiO₂", "stack": "SiO₂ on the polar faces of Al₀.₂₅Ga₀.₇₅N", "series": ["the reactions of one O vacancy (at O243, a vacancy of O) in a stack of SiO₂ on the polar faces of Al₀.₂₅Ga₀.₇₅N, by the reagent", "the step H in the O vacancy → the vacancy + H on a nearby anion, in a cell of charge +1, at the O vacancy of amorphous SiO₂ in a stack of SiO₂ on the polar faces of Al₀.₂₅Ga₀.₇₅N, by its depth at interface 1, the metal face, (0001), of Al₀.₂₅Ga₀.₇₅N under SiO₂"], "model": "The clean cell has 266 atoms and is 11.5 × 11.5 Å in the plane. It repeats 12 Å of Al₀.₂₅Ga₀.₇₅N and 13 Å of amorphous SiO₂, with no vacuum. In the plane the Al₀.₂₅Ga₀.₇₅N has r²SCAN's lattice constant of GaN (a = 3.184 Å). About a quarter of each plane's cations are Al, at random, but its band edges are an ordered alloy's. The film is one small, fully bonded network of about 2.3 g/cm³, which stands in for the glass. Interface 1 has nine Ga–O and three Al–O bonds to the film. Interface 2 has seven N–Si and four N–Ga bonds to the film, with four Ga atoms in the film beside it. Both faces' bonding was chosen by counting electrons, to fill every bond and to offset the crystal's polarisation. The cell has one threefold Al atom and three threefold O atoms. The cell began with the bonds of a model of SiO₂ on the polar faces of GaN. That is one of 48 networks that were annealed by switching bonds under a model of springs, with six H atoms on chosen sorts of site. The learned potential PET-MAD relaxed the lowest, and r²SCAN chose among eight for a low energy, a clean gap, a small field in the channel and a usual density. The cell was aged until 47 anneals and pushes with PET-MAD proposed nothing that r²SCAN put 0.01 eV lower. r²SCAN then relaxed its atoms and its period. A real interface has many local structures, and this is only one.", "method": "Plane-wave PAW DFT in our DFT code, with waves that fade out about a cutoff of 510 eV and end at 561, the one k-point (¼, ¼, ¼) and 0.01 eV of Gaussian smearing. A model of springs sketched routes for this step, with its possible partners and the sides from which they meet. A learned potential followed those, and proposed 4 routes. The meta-GGA r²SCAN took a single point at each one's top, and relaxed the ends of each, with all atoms free in a fixed lattice. It ran a climbing-image nudged elastic band of five inner images on 1 of them. The screened hybrid HSE06 then relaxed that route's ends and band again. The values in the double range-separated hybrid HISS are single points on HSE06's structures. A charge's periodic images are removed by this study's own solution of Komsa and Pasquarello's model for layered dielectrics. A band edge is the bulk's in the same functional, lined up by the potential in its layer. Every functional's start, top and end were solved with a search for lower electronic states. This is one step at one site of one model, and another mechanism can be lower. The energies have no vibrations, tunnelling or temperature.", "known_errors": "Against 10 measured activation energies of H₂'s reaction with dangling bonds and of the H's loss, with zero-point terms, HSE06 was 0.35 eV off on average (16% of their size). That missed our marks, but beat predicting no change between like cases. The others' mean misses were: HISS 0.36 eV (17%), r²SCAN 0.39 eV (18%). At the Si and Ge of a channel, its barriers counted from H₂ in the gas were on average 0.33 eV too low (21%), and its energies to free an H atom 0.48 eV too high (18%). Some of the measured barriers count from H₂ dissolved in the oxide, which could move that first error by 0.1 eV (6%) either way. Those are all in Si, SiGe, SiC or SiO₂, and no other material's, passivant's or step's energy was checked. In 162 cases drawn at random, a wider search from another seed found a top over 0.1 eV lower in r²SCAN for 11, by up to 1.05 eV (65% of its barrier). In 124 cases, VASP's r²SCAN barrier on the same structures differed by 0.01 eV on average (0.9%).", "notes": ["In r²SCAN another route's end, with the products placed otherwise, lies 0.36 eV under this one's, so the barrier from there is that much higher."], "conventions": "The reaction energy is the end's less the start's. Each is this route's own local minimum, with the reactants or the products side by side, and their lowest form can lie well under it. Atoms keep their numbers in the clean stack, but for added ones and the site's own H, which follow those, and z runs across the layers. Each near atom is given in one periodic image, so a bond may cross the cell's edge. An IAO charge is an atom's charge in our DFT code's intrinsic atomic orbitals. This thin cell's gap is wider than the bulk's, so it can hold a carrier on atoms that it would leave in a thick layer.", "bonds_in_HSE06": {"broken": ["Si185–O242", "Si204–H267"], "formed": ["Si185–Si204", "O261–H267"]}, "barrier_eV": {"HSE06": 3.0, "HISS": 3.31, "r²SCAN": 2.9}, "reverse_barrier_eV": {"HSE06": 1.82, "HISS": 1.96, "r²SCAN": 1.68}, "reaction_energy_eV": {"HSE06": 1.18, "HISS": 1.34, "r²SCAN": 1.22}, "agreement_of_the_functionals": {"spread_of_the_barrier": "0.41 eV, or 14% of HSE06's barrier", "all_give_the_reaction_energy_one_sign": true}, "paths": {"HSE06": {"distance_along_it_angstrom": [0.0, 0.92, 1.95, 2.78, 3.77, 4.59, 5.44], "uncorrected_energy_eV": [0.0, 0.39, 0.75, 0.87, 2.99, 1.48, 1.16], "lengths_angstrom": {"Si185–Si204": [4.44, 4.11, 3.53, 3.42, 3.2, 2.89, 2.57], "Si185–O242": [1.78, 2.07, 2.93, 3.11, 3.21, 3.31, 3.28], "Si204–H267": [1.49, 1.5, 1.65, 1.78, 1.72, 2.13, 2.2], "O261–H267": [2.54, 2.52, 2.51, 2.32, 1.29, 1.01, 0.99]}}, "r²SCAN": {"distance_along_it_angstrom": [0.0, 0.91, 1.91, 2.78, 3.77, 4.54, 5.47], "uncorrected_energy_eV": [0.0, 0.36, 0.68, 0.79, 2.89, 1.59, 1.2], "lengths_angstrom": {"Si185–Si204": [4.42, 4.12, 3.56, 3.41, 3.21, 2.96, 2.58], "Si185–O242": [1.78, 2.07, 2.93, 3.1, 3.2, 3.29, 3.27], "Si204–H267": [1.49, 1.5, 1.64, 1.77, 1.73, 2.13, 2.22], "O261–H267": [2.54, 2.53, 2.51, 2.31, 1.29, 1.0, 0.99]}}}, "hydrogen's_vibrations_in_r²SCAN": {"moving_atoms_with_all_others_held": ["H267"], "harmonic_modes_per_cm": {"start": [819, 847, 2133], "top": ["1426i", 815, 1563], "end": [652, 1274, 3119]}, "zero_point_energy_to_add_eV": {"barrier": {"H": -0.088, "D": -0.062}, "reverse_barrier": {"H": -0.165, "D": -0.117}, "reaction_energy": {"H": 0.077, "D": 0.055}}}, "rates": {"about": "Estimates as (kT/h) exp(−barrier/kT), with any zero-point term above, and with no entropy or tunnelling. They are for atoms that already lie as at that end, so the supply of a reactant isn't in them. A barrier under 0.15 eV has none, nor has a path with no top between its ends, or an end that is held or that lies over a dip. The isotope ratio is from the harmonic partition functions of the modes above. An error of 0.1 eV is a factor of 18 at 125 °C, and of 6 at 400 °C.", "forward at 125 °C": {"log10_per_second": {"HSE06": -23.9, "HISS": -27.9, "r²SCAN": -22.7}, "spread_in_decades": 5.2, "rate_over_that_with_D_for_every_moving_H": 2.3}, "forward at 400 °C": {"log10_per_second": {"HSE06": -8.7, "HISS": -11.0, "r²SCAN": -7.9}, "spread_in_decades": 3.1, "rate_over_that_with_D_for_every_moving_H": 1.7}, "reverse at 125 °C": {"log10_per_second": {"HSE06": -8.0, "HISS": -9.8, "r²SCAN": -6.3}, "spread_in_decades": 3.5, "rate_over_that_with_D_for_every_moving_H": 4.3}, "reverse at 400 °C": {"log10_per_second": {"HSE06": 0.8, "HISS": -0.3, "r²SCAN": 1.8}, "spread_in_decades": 2.1, "rate_over_that_with_D_for_every_moving_H": 2.5}}, "electrons_in_HSE06": {"gap of Al₀.₂₅Ga₀.₇₅N, eV": 3.72, "start": {"iao_charges": {"H267": -0.21, "Si185": 1.79, "Si204": 1.54, "Ga150": 0.96, "O261": -0.88}, "localised orbitals over the valence edge of Al₀.₂₅Ga₀.₇₅N": [{"eV": 4.44, "spin": "both", "filling": 0.0, "largest_shares": {"Ga150": 0.25, "N135": 0.06, "H267": 0.05, "N134": 0.05}}]}, "top": {"iao_charges": {"H267": 0.18, "Si185": 1.45, "Si204": 1.55, "Ga150": 0.92, "O261": -0.82}, "localised orbitals over the valence edge of Al₀.₂₅Ga₀.₇₅N": [{"eV": -0.1, "spin": "both", "filling": 1.0, "largest_shares": {"H267": 0.21, "O261": 0.16, "Si185": 0.14, "Si204": 0.12}}, {"eV": 4.18, "spin": "both", "filling": 0.0, "largest_shares": {"Ga150": 0.22, "Si204": 0.12, "H267": 0.07, "O153": 0.04}}]}, "end": {"iao_charges": {"H267": 0.4, "Si185": 1.38, "Si204": 1.34, "Ga150": 0.93, "O261": -0.73}, "localised orbitals over the valence edge of Al₀.₂₅Ga₀.₇₅N": [{"eV": 4.29, "spin": "both", "filling": 0.0, "largest_shares": {"Ga150": 0.28, "Si204": 0.07, "O153": 0.06, "N134": 0.06}}]}}, "ends_in_HSE06": {"start": [{"atom": "H267", "bonds_angstrom": {"Si204": 1.487}}, {"atom": "Si185", "bonds_angstrom": {"O238": 1.578, "O153": 1.588, "O228": 1.64, "O242": 1.779}, "bond_angles_degrees": [85.2, 103.3, 106.5, 113.2, 115.7, 129.7]}, {"atom": "Si204", "bonds_angstrom": {"H267": 1.487, "O261": 1.61, "O241": 1.615, "O265": 1.633}, "bond_angles_degrees": [103.5, 108.7, 109.4, 110.0, 111.6, 113.6]}, {"atom": "Ga150", "bonds_angstrom": {"N129": 1.877, "N134": 1.879, "N135": 1.891}, "bond_angles_degrees": [116.2, 118.5, 118.9]}, {"atom": "O261", "bonds_angstrom": {"Si204": 1.61, "Ga139": 1.783}, "bond_angles_degrees": [133.4]}], "end": [{"atom": "H267", "bonds_angstrom": {"O261": 0.992}}, {"atom": "Si185", "bonds_angstrom": {"O228": 1.613, "O238": 1.648, "O153": 1.651, "Si204": 2.568}, "bond_angles_degrees": [92.2, 105.6, 107.4, 113.4, 117.5, 119.3]}, {"atom": "Si204", "bonds_angstrom": {"O241": 1.601, "O265": 1.623, "O261": 1.727, "Si185": 2.568}, "bond_angles_degrees": [87.6, 98.3, 106.0, 112.0, 120.0, 123.5]}, {"atom": "Ga150", "bonds_angstrom": {"N129": 1.888, "N135": 1.892, "N134": 1.921}, "bond_angles_degrees": [111.8, 116.4, 119.2]}, {"atom": "O261", "bonds_angstrom": {"H267": 0.992, "Si204": 1.727, "Ga139": 1.91}, "bond_angles_degrees": [103.2, 104.8, 127.3]}]}, "near_atoms_in_HSE06_angstrom": {"start": {"H267": [0.63, -1.42, 0.91], "O261": [-1.46, -0.56, -0.25], "Si204": [-0.79, -1.74, 0.62], "Si185": [2.02, 1.69, 0.47], "O238": [0.67, 1.61, -0.35], "Ga139": [-1.68, -0.31, -2.0], "O265": [-1.65, -1.72, 2.01], "O241": [-0.86, -3.16, -0.15], "Al145": [0.52, 1.93, -2.08], "Ga150": [1.41, -1.05, -2.41], "O228": [2.37, 1.13, 1.97], "O153": [3.31, 1.43, -0.42], "N134": [-0.36, -1.6, -2.7], "N127": [-1.23, 1.48, -2.64], "O245": [-2.79, 0.74, 2.0], "Si181": [-2.98, -0.84, 2.26], "O151": [-3.35, 1.61, -0.57], "O225": [-2.1, 3.12, 1.15], "Ga147": [-0.86, -3.36, -1.95], "Si191": [-3.24, 1.94, 1.03], "O211": [0.45, -1.16, 3.86], "O242": [1.93, 3.29, 1.25], "Ga140": [-2.65, 2.67, -2.04], "O263": [-4.12, -1.31, 1.22], "N132": [-3.51, -0.86, -2.58], "O254": [0.66, -3.66, 2.78], "Si207": [1.37, -2.48, 3.65], "O235": [2.82, -2.15, 3.02]}, "top, those over 0.1 Å from the start": {"H267": [0.0, 0.0, 0.0], "O261": [-1.23, -0.29, -0.29], "Si204": [-0.58, -1.51, 0.6], "Si185": [1.75, 0.67, 0.37], "O238": [0.85, 1.75, -0.42], "Ga139": [-1.67, -0.25, -2.11], "O265": [-1.35, -1.48, 2.0], "O241": [-0.48, -2.89, -0.16], "O228": [2.21, 1.11, 1.84], "O153": [3.07, 0.32, -0.52], "Si181": [-2.85, -0.87, 2.27], "O211": [0.54, -1.08, 3.94], "O242": [1.68, 3.64, 1.57], "O263": [-3.82, -1.6, 1.21], "O254": [0.58, -3.56, 2.85]}, "end, those over 0.1 Å from the start": {"H267": [-0.83, 0.72, -0.23], "O261": [-1.28, -0.16, -0.32], "Si204": [-0.3, -1.26, 0.59], "Si185": [1.6, 0.46, 0.41], "O238": [0.65, 1.52, -0.41], "Ga139": [-1.68, -0.25, -2.18], "O265": [-1.21, -1.32, 1.94], "O241": [-0.32, -2.64, -0.21], "Ga150": [1.47, -0.98, -2.34], "O228": [2.2, 1.05, 1.78], "O153": [2.88, 0.14, -0.6], "O245": [-2.89, 0.68, 1.92], "Si181": [-2.75, -0.89, 2.23], "Ga147": [-0.78, -3.25, -1.92], "O211": [0.57, -1.12, 3.96], "O242": [1.63, 3.55, 1.48], "O263": [-3.7, -1.71, 1.21], "O254": [0.6, -3.59, 2.87]}}, "run_times": ["r²SCAN relaxation in our DFT code (266 atoms): 43 s on 16 vCPUs (AMD EPYC).", "r²SCAN single point with a search for lower states in our DFT code, 4 runs (266 atoms): 146 to 332 s each on 16 vCPUs (AMD EPYC, Intel Xeon).", "sketches of the reaction's routes from a model of springs: 6 s on 2 vCPUs (AMD EPYC).", "searches for saddles and their ends with a learned potential, and not DFT (266 atoms): 48 s on one shared H100.", "r²SCAN single point in our DFT code, 4 runs (266 atoms): 43 to 94 s each on 16 vCPUs (AMD EPYC, AMD EPYC 9755).", "r²SCAN relaxation of a reaction's end in our DFT code, 8 runs (266 atoms): 98 to 386 s each on 16 vCPUs (AMD EPYC, AMD EPYC 9755, Intel Xeon).", "r²SCAN elastic band in our DFT code (266 atoms): 2,242 s on 16 vCPUs (Intel Xeon).", "HSE06 relaxation in our DFT code (266 atoms): 25 s on one H100.", "HSE06 single point with a search for lower states in our DFT code (266 atoms): 35 s on one H200.", "HSE06 relaxation of a reaction's end in our DFT code, 2 runs (266 atoms): 662 to 786 s each on 16 vCPUs (AMD EPYC 9755, Intel Xeon).", "HSE06 elastic band in our DFT code (266 atoms): 2,820 s on 32 vCPUs (AMD EPYC).", "HSE06 single point with a search for lower states in our DFT code, 3 runs (266 atoms): 743 to 1,484 s each on 32 vCPUs (AMD EPYC, Intel Xeon).", "HISS single point with a search for lower states in our DFT code, 3 runs (266 atoms): 774 to 1,005 s each on 32 vCPUs (AMD EPYC).", "HISS single point with a search for lower states in our DFT code (266 atoms): 73 s on one H100.", "r²SCAN displacements of hydrogen in our DFT code, 3 runs (266 atoms): 188 to 372 s each on 16 vCPUs (AMD EPYC, Intel Xeon)."]}